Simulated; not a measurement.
{"formula": "Y3SbO7", "space_group": "Cmcm", "property": "Raman spectrum", "method": {"name": "harmonic modes at Γ, from force constants, Born charges and Raman tensors by perturbation theory in r²SCAN, with Placzek's formula for a powder's areas at 532 nm and 300 K, off resonance", "program": "The DFT code, with our own scripts for the modes, their symmetries and their areas", "known_error": "In our tests on 40 insulators, half of 110 measured Raman lines were met within 1.4%, and nine in ten within 7%; the line of largest area was the one that is measured strongest in 8 of 10 crystals (whose spectra we took from memory), and no efficiency was set against a measured one."}, "notes": ["Strongest means of largest area. Widths aren't calculated, and a narrow line may stand taller.", "Only a few kinds of bond are examined in naming a mode's motion, so it may also stretch others.", "The values leave out spin–orbit coupling.", "The remaining notes are on the crystal's structure and ground state.", "The gap in r²SCAN is typically 20 to 30% too narrow, by our tests."], "caution": "The crystal's structure or ground state is in some doubt; see the notes after the results.", "structure": {"cell": {"a": 7.422, "b": 10.495, "c": 7.462}, "sites": [["Y", "4a", 0, 0, 0], ["Y", "8g", 0.2343, 0.2656, 0.25], ["Sb", "4b", 0, 0.5, 0], ["O", "4c", 0, 0.1376, 0.25], ["O", "4c", 0, 0.4322, 0.25], ["O", "4c", 0, 0.8703, 0.25], ["O", "16h", 0.1959, 0.3755, 0.5299]], "relaxed_in": "r²SCAN", "starting_structure": "a calculated one from the Materials Project"}, "values": {"lines_allowed_by_symmetry": 27, "strongest_line_cm-1": 726, "strongest_line_percent_of_area": 34, "strongest_line_efficiency_1e-9_per_cm_per_sr": 130, "total_efficiency_1e-9_per_cm_per_sr": 390, "lines": [{"frequency_cm-1": 137, "symmetry": "B1g", "area_percent_of_strongest": 5, "kinetic_energy_and_motion": "Y 88%"}, {"frequency_cm-1": 149, "symmetry": "B2g", "area_percent_of_strongest": "<1", "kinetic_energy_and_motion": "O 86%"}, {"frequency_cm-1": 155, "symmetry": "B1g", "area_percent_of_strongest": 14, "kinetic_energy_and_motion": "Y 55%, O 45%"}, {"frequency_cm-1": 176, "symmetry": "Ag", "area_percent_of_strongest": 2, "kinetic_energy_and_motion": "Y 93%"}, {"frequency_cm-1": 193, "symmetry": "B1g", "area_percent_of_strongest": 6, "kinetic_energy_and_motion": "O 51%, Y 49%"}, {"frequency_cm-1": 222, "symmetry": "B2g", "area_percent_of_strongest": "<1", "kinetic_energy_and_motion": "Y 84%, O 16%"}, {"frequency_cm-1": 230, "symmetry": "B3g", "area_percent_of_strongest": "<1", "kinetic_energy_and_motion": "Y 92%"}, {"frequency_cm-1": 239, "symmetry": "B1g", "area_percent_of_strongest": 13, "kinetic_energy_and_motion": "O 99%"}, {"frequency_cm-1": 241, "symmetry": "Ag", "area_percent_of_strongest": "<1", "kinetic_energy_and_motion": "Y 83%, O 17%"}, {"frequency_cm-1": 306, "symmetry": "Ag", "area_percent_of_strongest": 8, "kinetic_energy_and_motion": "O 99%"}, {"frequency_cm-1": 314, "symmetry": "B3g", "area_percent_of_strongest": 5, "kinetic_energy_and_motion": "O 98%"}, {"frequency_cm-1": 341, "symmetry": "Ag", "area_percent_of_strongest": 13, "kinetic_energy_and_motion": "O 78%, Y 22%"}, {"frequency_cm-1": 356, "symmetry": "B3g", "area_percent_of_strongest": 14, "kinetic_energy_and_motion": "O 99%"}, {"frequency_cm-1": 380, "symmetry": "B2g", "area_percent_of_strongest": 6, "kinetic_energy_and_motion": "O 99%"}, {"frequency_cm-1": 381, "symmetry": "B3g", "area_percent_of_strongest": 34, "kinetic_energy_and_motion": "O 100%"}, {"frequency_cm-1": 382, "symmetry": "Ag", "area_percent_of_strongest": 29, "kinetic_energy_and_motion": "O 99%"}, {"frequency_cm-1": 408, "symmetry": "B1g", "area_percent_of_strongest": 4, "kinetic_energy_and_motion": "O 95%"}, {"frequency_cm-1": 455, "symmetry": "Ag", "area_percent_of_strongest": 12, "kinetic_energy_and_motion": "O 100%"}, {"frequency_cm-1": 471, "symmetry": "B3g", "area_percent_of_strongest": "<1", "kinetic_energy_and_motion": "O 96%"}, {"frequency_cm-1": 478, "symmetry": "B1g", "area_percent_of_strongest": 2, "kinetic_energy_and_motion": "O 99%"}, {"frequency_cm-1": 497, "symmetry": "B1g", "area_percent_of_strongest": 10, "kinetic_energy_and_motion": "O 100%"}, {"frequency_cm-1": 536, "symmetry": "Ag", "area_percent_of_strongest": 9, "kinetic_energy_and_motion": "O 100%"}, {"frequency_cm-1": 614, "symmetry": "B2g", "area_percent_of_strongest": 2, "kinetic_energy_and_motion": "O 100%; stretches Sb–O"}, {"frequency_cm-1": 636, "symmetry": "B3g", "area_percent_of_strongest": "<1", "kinetic_energy_and_motion": "O 100%; stretches Sb–O"}, {"frequency_cm-1": 680, "symmetry": "B1g", "area_percent_of_strongest": 1, "kinetic_energy_and_motion": "O 100%; stretches Sb–O"}, {"frequency_cm-1": 726, "symmetry": "Ag", "area_percent_of_strongest": 100, "kinetic_energy_and_motion": "O 100%; stretches Sb–O"}, {"frequency_cm-1": 798, "symmetry": "B3g", "area_percent_of_strongest": "<1", "kinetic_energy_and_motion": "O 99%; stretches Sb–O"}], "optical_modes_by_where_symmetry_allows_them": {"Raman": "8Ag + 8B1g + 4B2g + 7B3g", "infrared": "10B1u + 11B2u + 9B3u", "neither Raman nor infrared": "6Au"}, "mean_electronic_permittivity": 3.92}, "ground_state": {"method": "r²SCAN", "program": "dft", "energy_above_hull_meV_per_atom": 0, "magnetic_order": "none"}, "notes_on_the_results": {"notes": ["In the vibration at 726 cm⁻¹, with the largest move of an atom taken as 0.1 Å, the first-order changes of length include 0.00 to +0.10 Å for Sb–O (1.97 to 2.00 Å long, and changing most at 1.97) and −0.08 to 0.00 Å for Y–O (2.20 to 2.62 Å long, and changing most at 2.27).", "For the three strongest lines, the sites with at least 15% of the kinetic energy are: O4 (100%) in the Ag line at 726 cm⁻¹; O4 (56%) and O3 (28%) in the B3g line at 381 cm⁻¹; O4 (86%) in the Ag line at 382 cm⁻¹. An element's sites are numbered in the structure's order.", "A separate calculation of its harmonic spectrum, by frozen waves, found no imaginary mode at its own wavevectors.", "The remaining notes are on the crystal's structure and ground state.", "Learned potentials relaxed some other structures of this formula and put them higher, and DFT didn't calculate them, so one may still be lower."]}, "run_times": {"this_property": ["r²SCAN DFPT Γ-point phonons, permittivity and Born charges with their ground state (22 atoms, 36 k-points, further k-points of its own for the field's response): 47 s on 16 vCPUs (AMD EPYC).", "r²SCAN DFPT Raman tensors and χ⁽²⁾ with their ground state (22 atoms, 3×3×3 k-mesh, further k-points of its own for the field's response): 1.8 min on 16 vCPUs (AMD EPYC).", "Together these used 41 vCPU-minutes."]}}